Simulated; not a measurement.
{"formula": "CdO", "space_group": "F-43m", "property": "vacancy", "of": {"defect": "Cd vacancy", "charge": 0}, "method": {"name": "r²SCAN supercell, relaxed in a fixed cell", "program": "dft", "known_error": "In 25 pure metals the vacancy's energy was 0.3 eV from the measured one on average and up to 1.1 eV off, and five vacancies other than O's in compounds with a gap were 0.2 to 1.1 eV too low; no alloy or metallic compound was checked, and of magnetic compounds only two oxides, whose O vacancies were 0.3 and 0.9 eV too high."}, "notes": ["Only the neutral defect was calculated, though in a crystal with a gap a charged one may cost less.", "The remaining notes are on the crystal's structure and ground state.", "The gap of an oxide of Zn, Cd, In or tetravalent Sn in r²SCAN is often half the real one."], "structure": {"cell": {"a": 5.072}, "sites": [["Cd", "4a", 0, 0, 0], ["O", "4c", 0.25, 0.25, 0.25]], "relaxed_in": "r²SCAN", "starting_structure": "a calculated one from the Open Quantum Materials Database"}, "values": {"formation_energy_with_its_atom_put_in_its_element_eV": null, "element_as": null, "change_of_net_moment_muB": null}, "ground_state": {"method": "r²SCAN", "program": "dft", "energy_above_hull_meV_per_atom": 93, "magnetic_order": "none"}, "notes_on_the_results": {"notes": ["Its energy isn't settled. The electrons or holes that it frees crowd the bands of so small a supercell, which can make its energy far too high. In a supercell of 54 atoms that repeats every 10.8 Å, the calculation gave 5.13 eV for the vacancy, against hcp Cd (space group P6_3/mmc). That is after 1.23 eV was taken off, by an estimate, for electrons or holes that crowd the bands. A lone vacancy's energy in this crystal may be very different, so nothing here counts as a value. A learned potential (PET-OMat) gave DFT its first guess. A further starting structure for DFT had a new bond between two of the vacancy's anions. That gave no clearly lower form.", "The remaining notes are on the crystal's structure and ground state.", "The crystal lies 93 meV per atom above another structure of this formula, a measured one (COD 9006671) in space group Fm-3m."]}, "run_times": {"this_property": ["The learned potential PET-OMat, relaxations of a supercell with a vacancy (53 atoms, 1 defect position): 31 s on 16 vCPUs (Intel Xeon).", "r²SCAN relaxation in a fixed cell, 4 runs (16 k-points): from 13 s (53 atoms, 5 steps) to 38 s (53 atoms, 6 steps) on 16 vCPUs (AMD EPYC), summing to 1.9 min.", "r²SCAN single point, 3 runs: from 4 s (2 atoms, 432 k-points) to 23 s (53 atoms, 16 k-points) on 4 vCPUs (AMD EPYC), summing to 35 s.", "r²SCAN single point, 2 runs (53 atoms, 6×6×6 k-mesh): 38 s to 1.8 min each on 16 vCPUs (AMD EPYC).", "Together these used 80 vCPU-minutes.", "Its runs, timed or not, include those on the perfect crystal, but not any shared ones behind its element's energy."]}}